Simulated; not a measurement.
{"formula": "SeCl4", "space_group": "C2/c", "property": "relaxed structure and ground state", "method": {"name": "PBE", "program": "dft", "in_general": "The crystal is relaxed with density functional theory in a plane-wave PAW code, using PBE, a GGA functional, with spin. DFT starts from a learned potential's guess (PET-MAD or PET-OMat) where that lies near the starting structure, and from the starting structure too where the guess goes far. A few collinear magnetic orders are tried wherever a moment survives, and the relaxation keeps the starting symmetry unless such an order lowers it. All this is at 0 K, for perfectly ordered crystals, without zero-point energy, spin–orbit coupling, a Hubbard U or long-range dispersion forces."}, "caution": "Some of these results are doubtful; see the notes after them.", "structure": {"cell": {"a": 18.062, "b": 10.175, "c": 17.184, "beta": 112.98}, "sites": [["Se", "8f", 0.0025, 0.2409, 0.3739], ["Se", "8f", 0.1262, 0.4687, 0.7991], ["Cl", "8f", 0.002, 0.4858, 0.8575], ["Cl", "8f", 0.0024, 0.0228, 0.3637], ["Cl", "8f", 0.0953, 0.2531, 0.0787], ["Cl", "8f", 0.1037, 0.2535, 0.4991], ["Cl", "8f", 0.1158, 0.2502, 0.7952], ["Cl", "8f", 0.1109, 0.2589, 0.2935], ["Cl", "8f", 0.2131, 0.4804, 0.7369], ["Cl", "8f", 0.2172, 0.4804, 0.9312]], "relaxed_in": "PBE", "starting_structure": "a measured one from the Crystallography Open Database", "before_relaxation": {"space_group": "C2/c", "cell": {"a": 16.548, "b": 9.81, "c": 15.029, "beta": 116.95}, "sites": [["Se", "8f", 0.0031, 0.2327, 0.3896], ["Se", "8f", 0.1404, 0.4714, 0.8175], ["Cl", "8f", 0.0012, 0.486, 0.8734], ["Cl", "8f", 0.0019, 0.0126, 0.3757], ["Cl", "8f", 0.1036, 0.2456, 0.0665], ["Cl", "8f", 0.114, 0.2448, 0.5376], ["Cl", "8f", 0.1299, 0.2492, 0.8092], ["Cl", "8f", 0.1309, 0.2475, 0.3143], ["Cl", "8f", 0.2363, 0.4841, 0.7573], ["Cl", "8f", 0.239, 0.4748, 0.9737]]}}, "values": {"volume_Å3_per_atom": 36.34, "density_g_per_cm3": 2.02, "formation_energy_eV_per_atom": -0.401, "band_gap_eV": 3.11, "least_direct_gap_eV": 3.14, "magnetic_order": "none"}, "measured": ["Measured at an unlisted temperature: a = 16.548 Å, b = 9.810 Å, c = 15.029 Å and β = 116.95° (Zeitschrift für Naturforschung B 36, 1516, 1981; COD 7221331). The relaxed volume is 33.7% larger. In the measured cell, the relaxed fractional coordinates put the farthest atom 0.58 Å from its measured place. One Se atom's 3 nearest Cl in the measured crystal lie at a mean of 2.16 Å, and in the relaxed one the same atoms lie at a mean of 2.22 Å. Either the calculation or the measurement may be at fault, since published coordinates are often much less sure than the cell."], "notes_on_the_results": {"notes": ["Relaxed SeCl₄: space group C2/c, 40 atoms in the primitive cell, 36.34 Å³ per atom, 2.02 g/cm³", "Neighbours: Se1 and Se2 have 6 Cl (3 at 2.22 to 2.23 and 3 at 2.78 to 2.81 Å) [SeCl₃ trigonal pyramid]. Cl1 and Cl6 have 3 Se at 2.78 to 2.81 Å. Cl2, Cl3, Cl4, Cl5, Cl7 and Cl8 have 1 Se at 2.22 to 2.23 Å.", "The strongest bonds, judged by their lengths, form separate Se₄Cl₁₆ groups, and the shortest contact between those is Cl–Cl at 3.89 Å.", "DFT ends in this structure from a learned potential's guess, which lay near the starting structure.", "Formation energy: −0.401 eV per atom, from trigonal Se (space group P3_121) and Cl₂ molecules.", "Magnetism: no moments survive from a start with parallel spins.", "Band gap (PBE): 3.11 eV, indirect, from the zone-boundary point k = (1, 0, 0) to the zone-boundary point k = (0.5, 0.5, −0.5). The least direct gap is 3.14 eV, at the zone-boundary point k = (0.5, 0.5, −0.5). Here k is in the reciprocal axes of the conventional cell."], "on_the_method": {"caveats": ["Its layers, chains or molecules are all but unbound in this functional, so its volume probably depends on where the relaxation stopped."]}}, "run_times": {"this_calculation": ["The learned potential PET-MAD, first guess at the structure, which DFT may not use (40 atoms): 12 s on 4 vCPUs (AMD EPYC).", "PBE single point (40 atoms, 15 k-points, spin-polarised): 22 s on 16 vCPUs (AMD EPYC).", "PBE relaxation, 3 runs (40 atoms): from 6 s (9 k-points, 2 steps) to 65 s (15 k-points, 13 steps) on 16 vCPUs (Intel Xeon), summing to 1.7 min.", "PBE single point with band energies, 2 runs (40 atoms, 9 k-points, bands at 36 k-points): 30 s to 2.1 min each on 16 vCPUs (Intel Xeon).", "Together these used 75 vCPU-minutes."]}}